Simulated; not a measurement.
{"formula": "Y2OSe2", "space_group": "Ibam", "property": "band gap under pressure", "method": {"name": "r²SCAN, from cells of slightly less and more volume with the shape and atoms relaxed, at 0 K", "program": "dft", "known_error": "In our tests of r²SCAN on nine mostly stiff crystals without moments, the gap's dE/d ln V was on average 1.0 eV from the measured one and its dE/dP 7 meV per GPa, though a soft crystal's error per GPa can be many times that."}, "caution": "The crystal's structure or ground state is in some doubt; see the notes after the results.", "structure": {"cell": {"a": 6.775, "b": 11.009, "c": 5.717}, "sites": [["Y", "8j", 0.205, 0.0991, 0], ["O", "4a", 0, 0, 0.25], ["Se", "8j", 0.1436, 0.3549, 0]], "relaxed_in": "r²SCAN", "starting_structure": "a calculated one from the Alexandria database"}, "values": {"gap_slope_with_pressure_meV_per_GPa": -35.8, "gap_slope_with_log_volume_eV": 3.03, "least_direct_gap_slope_with_log_volume_eV": 2.83, "hydrostatic_bulk_modulus_GPa": 84.7}, "ground_state": {"method": "r²SCAN", "program": "dft", "energy_above_hull_meV_per_atom": 58, "band_gap_eV": 0.86, "magnetic_order": "none"}, "notes_on_the_results": {"notes": ["With 2% less and more volume (steps of 0.02 in ln V), and the shape and atoms relaxed, the pressure changes by +1.77 and −1.62 GPa, which is a bulk modulus of 84.7 GPa. Each 1% of volume changes a by 0.49%, b by 0.17% and c by 0.34%.", "The r²SCAN gap changes by −61 meV when squeezed and by +60 meV when stretched, so dE/d ln V is 3.03 eV and dE/dP is −35.8 meV per GPa.", "The least direct gap changes by −57 meV when squeezed and by +56 meV when stretched, so its dE/d ln V is 2.83 eV and its dE/dP is −33.4 meV per GPa.", "The remaining notes are on the crystal's structure and ground state.", "Another structure of this formula, one built by analogy with a form of Gd₂OSe₂, in space group Pnma, lies 44 meV per atom below the crystal.", "At its size, the gap in r²SCAN is typically 20 to 40% too narrow, by our tests, and can be under half the real one."]}, "run_times": {"this_property": ["r²SCAN relaxation in a fixed cell, 6 runs (10 atoms, 200 k-points): from 5 s (1 step) to 32 s (4 steps) on 16 vCPUs, summing to 69 s.", "r²SCAN single point with band energies, 3 runs (10 atoms): from 21 s (128 k-points, bands at 55 k-points) to 26 s (120 k-points, bands at 35 k-points) on 4 vCPUs (Intel Xeon), summing to 68 s.", "Together these used 23 vCPU-minutes."]}}